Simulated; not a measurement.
{"property": "migration barrier, by several methods", "host": "BAs", "host_structure": "zinc-blende", "defect": "interstitial In", "charge": 1, "unpaired_electrons": 0, "definition": "The highest point of the lowest path that was found on which the guest can travel without end in at least one direction, counted from the defect's lowest form (a form is a relaxed local minimum), at a fixed charge and spin. As for diffusion in equilibrium, the path needn't pass through that form, though a guest that starts there has to get out of it first. The guest may take a host atom's site while that atom stays beside it (within 3.3 Å for the lowest form, unless the path has a lower one, and about 4.7 Å on the way, or 0.3 Å more in the larger cell). It leaves out the energy to form the defect, and any trapping at others. That path is r²SCAN's, for travel at least along [1 0 0], by a path that became the lowest only with the final single points. A rough first look in r²SCAN tried the charges +3 and +1. This one was taken as the lowest of those over part of the gap. It needn't be the stable one at a given Fermi level.", "in_every_method": "The structures are r²SCAN's, in fixed supercells on the host's r²SCAN lattice, and the other methods' values are at those. A method shares the doubts of those that it builds on. There is no zero-point, thermal or spin–orbit term, and the two functionals have no added dispersion term. The values are for supercells with no spin polarisation, and a state with opposite moments on two parts of the defect can be lower. A charged cell has a uniform background, and no correction, which would nearly cancel in a barrier.", "check_against_measurements": "Only the two functionals were set against measurements of anything like this defect. The search can miss a lower form or path, which no later method would mend, and a measured barrier can include trapping or be along a harder direction.", "methods": [{"method": "r²SCAN", "program": "dft", "how": "Plane-wave PAW DFT, on the host's r²SCAN lattice, with the supercell fixed and all atoms free. Forms were relaxed from many starts and joined by climbing-image elastic bands, in r²SCAN at 420 eV, in 64 sites with 2×2×2 k-points. The search then went on from its low forms and hops in 216 sites with one mean-value k-point. In all it took 197 relaxations and 179 bands in r²SCAN. r²SCAN's barrier is from single points on the deciding structures, at 520 eV with 2×2×2 k-points. Those runs were made earlier, and aren't among the times below.", "known_error": "It missed 10 loosely measured barriers of interstitials, most in nitrides, by 0.43 eV on average (at worst 1.15 too low).", "doubts": ["Some of these results are doubtful; see the notes after them."], "barrier_eV": 2.36, "notes_on_the_results": {"doubts": ["In r²SCAN another form that isn't compact lies up to 0.4 eV below the one that the barrier counts from. It isn't the zero here, so the barrier may be too low by that much, or the defect may break up before it travels."]}}, {"method": "HSE06", "program": "dft", "how": "r²SCAN's value, plus the change from r²SCAN to HSE06 in self-consistent single points, in 64 sites at 520 eV with 2×2×2 k-points.", "known_error": "With its own structures it did about as well as r²SCAN on those.", "barrier_eV": 2.5}, {"method": "RPA+ on r²SCAN's orbitals", "program": "dft", "how": "r²SCAN's value, plus the change from r²SCAN to exact exchange with random-phase correlation and a local short-range correction, evaluated once on r²SCAN's orbitals. That is for the whole cell of 64 sites at 500 eV, without the cores' correlation, at the one k-point (½, ½, 0).", "known_error": "It wasn't checked on this sort of defect, and was no nearer than r²SCAN to other guests' measured barriers. Another k-point moved its change by up to 0.24 eV in a test with a small gap, and by 0.03 or less in four others.", "doubts": ["Some of these results are doubtful; see the notes after them."], "barrier_eV": 2.27, "each_run_with_its_scf": ["25.7 minutes on 32 vCPUs, with 18 GiB", "13.5 minutes on 32 vCPUs, with 18 GiB"], "notes_on_the_results": {"doubts": ["r²SCAN's gap at that k-point is only 0.18 eV in one structure, and the RPA is unsure at small gaps.", "r²SCAN's own value at that k-point differs by 0.31 eV from that with the cell's usual sampling, so the defect's levels disperse or its state differs."]}}, {"method": "RPA+ on HSE06's orbitals", "program": "dft", "how": "HSE06's value, plus the change from HSE06 to exact exchange with random-phase correlation and a local short-range correction, evaluated once on HSE06's orbitals. That is for the whole cell of 64 sites at 500 eV, without the cores' correlation, at the one k-point (½, ½, 0).", "known_error": "It wasn't checked on this sort of defect, and was no nearer than r²SCAN to other guests' measured barriers. Other k-points moved its change by up to 0.05 eV in five hops in Si and Ge.", "barrier_eV": 2.4, "each_run_with_its_scf": ["52.1 minutes on 32 vCPUs, with 22 GiB", "10.5 minutes on 32 vCPUs, with 22 GiB"]}, {"method": "CCSD(T) embedded in RPA+", "program": "dft", "how": "The value in RPA+ on HSE06's orbitals, plus the change when coupled cluster with singles, doubles and perturbative triples replaces it for a region around the defect, in the same cell and at the same k-point. It keeps about 8 to 11 virtual natural orbitals for each occupied one, with an MP2 correction for more. The rest of the crystal stays in RPA+.", "known_error": "It wasn't checked on this sort of defect, and was no nearer than r²SCAN to other guests' measured barriers. A larger region or more virtual orbitals moved it by up to 0.03 eV in five simple closed-shell hops.", "why_null": "It wasn't run, since a region of whole shells, with all the nearest neighbours of the atoms that change, would have over about 48 occupied orbitals, the limit that was set for these machines' memory.", "barrier_eV": null}], "structures": {"about": "r²SCAN's places in the smaller cell, in Å, of the atoms near the change, at the minimum and then at the saddle, where like atoms are paired by nearness. The saddle needn't lie beside the minimum, so the arrows needn't show a single hop, and an atom's periodic image may be nearer to the guest than the place that is shown.", "unit_cell_ang": [[4.784, 0.0, 0.0], [0.0, 4.784, 0.0], [0.0, 0.0, 4.784]], "supercell_ang": [[0.0, 0.0, 9.568], [9.568, 0.0, 0.0], [0.0, 9.568, 0.0]], "atoms": ["In 0.00 0.00 0.00 → 1.15 -1.15 0.42", "B 4.03 0.00 0.00 → 4.80 0.00 -0.01", "B 5.54 0.00 0.00 → 9.23 0.34 0.33", "As 3.37 1.29 -1.29 → 3.56 1.18 -1.19", "As 6.19 -1.29 -1.29 → 5.98 -1.19 -1.21", "As 3.37 -1.29 1.29 → 3.73 -1.22 1.26", "As 6.20 1.29 1.29 → 5.96 1.21 1.19", "As 8.22 1.40 -1.40 → 8.34 1.23 -1.21", "As 8.22 -1.40 1.40 → 8.18 -1.15 1.31", "As 10.92 1.40 1.40 → 10.72 1.39 1.31", "B 2.37 -2.51 -0.02 → 2.67 -2.67 0.18", "As 1.35 -1.40 -1.40 → 1.32 -1.32 -1.92", "B 0.00 -2.46 2.46 → -0.02 -2.39 2.41", "B 2.37 0.02 2.51 → 2.39 0.02 2.41", "As 1.17 -3.63 1.20 → 1.22 -3.73 1.26", "B 7.20 2.51 -0.02 → 7.16 2.41 -0.01", "B 2.36 2.51 0.02 → 2.37 2.41 0.00", "B 7.20 -0.02 2.51 → 7.08 0.04 2.48", "B 7.20 0.02 -2.51 → 7.18 -0.01 -2.40", "B 7.20 -2.51 0.02 → 7.16 -2.37 0.00", "B 2.37 -0.02 -2.51 → 2.50 0.08 -2.60", "B 9.56 2.46 2.46 → 9.52 2.49 2.48", "As 1.17 -1.20 3.63 → 1.19 -1.19 3.61"]}, "run_times": ["r²SCAN single point, in the DFT code, 2 runs (65 atoms): 16 s each on 16 vCPUs (AMD EPYC).", "HSE06 single point, in the DFT code, 2 runs (65 atoms): 72 to 90 s each on 16 vCPUs (AMD EPYC).", "RPA+ single point on r²SCAN's orbitals, in the DFT code, 2 runs (65 atoms): 811 to 1,543 s each on 32 vCPUs (AMD EPYC, Intel Xeon).", "RPA+ single point on HSE06's orbitals, in the DFT code, 2 runs (65 atoms): 631 to 3,131 s each on 32 vCPUs (AMD EPYC, Intel Xeon)."]}